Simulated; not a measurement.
{"formula": "Ba2Ni2In", "space_group": "C2/m", "property": "plasma frequency and Fermi velocity", "method": {"name": "r²SCAN+rVV10", "program": "The DFT code and BoltzTraP2 26.3.1", "known_error": "In our tests on 28 metals, its plasma frequencies missed the measured ones by 13% in the median and were mostly too high, most of all in the magnets Fe and FeSn, at 1.7 and 2.6 times the measured."}, "notes": ["BoltzTraP2 interpolated the bands from 4032 irreducible k-points. The sums over the Fermi surface are at 300 K, without spin–orbit coupling. The plasma frequency is Drude's, unscreened. All electrons are taken to have one mean free path λ, which isn't calculated. Correlations that make electrons heavier are left out.", "These are the figures of the magnetic order that is given, and can change much with that order."], "caution": "The crystal's structure or ground state is in some doubt; see the notes after the results.", "values": {"plasma_frequency_eV": 2.73, "rms_fermi_velocity_1e5_m_per_s": 3.56, "resistivity_times_mean_free_path_1e-16_ohm_m2": 25.8, "lowest_plasma_frequency_eV": 1.49, "highest_plasma_frequency_eV": 3.35, "resistivity_times_mean_free_path_along_best_axis_1e-16_ohm_m2": 18.9, "resistivity_times_mean_free_path_along_worst_axis_1e-16_ohm_m2": 62.4}, "structure": {"cell": {"a": 7.693, "b": 4.447, "c": 9.773, "beta": 108.96}, "sites": [["Ba", "4i", 0.2215, 0, 0.7232], ["Ni", "4i", 0.3489, 0, 0.0381], ["In", "2a", 0, 0, 0]], "relaxed_in": "r²SCAN+rVV10", "starting_structure": "a calculated one from the Alexandria database"}, "ground_state": {"method": "r²SCAN+rVV10", "program": "dft", "energy_above_hull_meV_per_atom": 106, "magnetic_order": "antiferromagnetic"}, "notes_on_the_results": {"notes": ["The plasma frequency is 3.35 eV along b, 2.99 at 2° from a and 1.49 at 2° from the normal to the ab plane, with a root mean square of 2.73. On their own k-mesh, these sums have 0.71 states per eV and atom at the Fermi level.", "The resistivity times λ is 18.9 × 10⁻¹⁶ Ω m² along b, 21.2 at 3° from a and 62.4 at 3° from the normal to the ab plane, with a harmonic mean of 25.8.", "The remaining notes are on the crystal's structure and ground state.", "The crystal's relaxation began in space group R-3m with 5 atoms in the primitive cell, and didn't keep that symmetry.", "Each spin is spread over several atoms or lies between them. The spin density's absolute value adds up to 0.71 μB per formula unit, and the moments within atomic spheres, without their signs, to 0.04. The state that counts as parallel spins has a net moment of 0.91 μB per formula unit. DFT often gives a metal weak moments that the real one lacks, so this one's may not be real.", "Against the structure on which the magnetic orders were first compared, the lowest one's relaxation strains the crystal by up to 10.6% and shifts atoms by up to 0.56 Å."]}, "run_times": {"this_property": ["r²SCAN+rVV10 single point with band energies (10 atoms, 392 k-points, bands at 69 k-points, spin-polarised): 3.6 min on 4 vCPUs (Intel Xeon).", "r²SCAN+rVV10 single point with band energies, 15 runs (10 atoms, 392 k-points, spin-polarised): from 68 s (bands at 471 k-points) to 7.7 min (bands at 514 k-points) on 16 vCPUs (Intel Xeon), summing to 46 min.", "BoltzTraP2, band interpolation and Boltzmann transport, 4 runs (10 atoms, 14 bands): from 4 s (69 irreducible k-points) to 15 s (1,411 irreducible k-points) on 4 vCPUs (AMD EPYC), summing to 31 s.", "BoltzTraP2, band interpolation and Boltzmann transport (10 atoms, 14 bands, 4,032 irreducible k-points): 51 s on 32 vCPUs (AMD EPYC).", "Together these used 13 vCPU-hours."]}}